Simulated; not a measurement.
{"material": "amorphous La₇₄Ti₂₆ oxide", "nominal_atomic_percent": {"La": 28.14, "O": 61.98, "Ti": 9.89}, "how_its_cells_were_made": "The learned potential PET-MAD-S 1.6 cooled 6 melts of about 100 atoms (starting temperature 3500 to 4500 K) at 86 to 230 K/ps, with its pressure corrected to DFT's, to 45% of their starting temperature, and then to 300 K in a few ps. VASP, in r²SCAN+rVV10 without spin, then relaxed each glass's atoms and volume at 0 K. Springs kept the hot anions from pairing. So fast a quench leaves more disorder than a real glass has, and the composition may really crystallise or unmix.", "cells": 6, "density": {"method": "The volume that VASP's r²SCAN+rVV10 gave after the learned potential's quench.", "known_error": "It was 4% from the measured density (root mean square) in 45 oxide glasses and dense films.", "g_per_cm3": 5.8}, "thermal_conductivity": {"method": "Calculated by the harmonic theory of Allen and Feldman, in r²SCAN+rVV10 without spin, by our plane-wave PAW DFT code. That relaxed each cell's atoms again at its volume, to 0.003 eV/Å, and found its force constants by perturbation theory, at 500 eV and Γ. They were interpolated to 4×4×4 wavevectors, with the long-ranged forces of the Born charges. A mode's diffusivity sums its couplings to the others by the heat flux, and we gave that sum's delta function a Gaussian's standard deviation of 0.88 to 0.91 meV, which is four spacings of the lower half of the modes. The modes have Bose–Einstein statistics, and the structure is frozen at every temperature. Anharmonicity, the long free paths of sound waves, any electrons' heat and a film's interfaces are left out.", "known_error": "It usually reads low, and it failed its check on films. For about 55 bulk oxide glasses at room temperature, it gave a median 0.8 of the measured value, and 0.65 to 1.1 for eight in ten. About a quarter of those were measured as diffusivities, which we multiplied by our own heat capacities. For 19 oxide and nitride films the median was 0.8 too, but that range was 0.5 to 1.6, and it predicted the changes between one laboratory's films no better than assuming none. In–Zn and In–Ga–Zn oxides read 0.45 to 0.75, and no oxide of Hf or Zr could be checked. Other temperatures are nearly unchecked, and the cold values can be much lower still, as Si₃N₄'s was at 100 K.", "numerical_tests": "In tests on three to fourteen oxide cells each, other k-points, a higher cutoff or HSE06 moved the value at 300 K by under 2%. Twice the atoms moved Al₂O₃'s by 2%, and SiO₂'s by −1 ± 8%. VASP's force constants, with our own sum, agreed within 3% in two cells.", "at_300_k_w_per_m_k": 0.757, "its_standard_error_over_the_cells": 0.01, "by_cell_at_300_k_w_per_m_k": {"1": 0.731, "2": 0.723, "3": 0.768, "4": 0.768, "5": 0.756, "6": 0.8}, "thermal_diffusivity_at_300_k_mm2_per_s": 0.344, "by_temperature_w_per_m_k": {"100 K": 0.416, "150 K": 0.555, "200 K": 0.65, "250 K": 0.714, "300 K": 0.757, "400 K": 0.81, "500 K": 0.838, "600 K": 0.854}}, "minimum_thermal_conductivity": {"method": "Cahill and Pohl's formula, for comparison, with the speeds of sound from Voigt's averages of VASP's r²SCAN+rVV10 elastic constants. For those a learned potential proposed how the ions follow a strain.", "known_error": "For about 75 oxides and nitrides, the value at 300 K was a median 1.0 times the measured one, and 0.7 to 1.6 for eight in ten. Such cells' Young's moduli average about a fifth under the measured ones, so the speeds are probably a tenth low.", "longitudinal_and_transverse_speeds_km_per_s": [4.68, 2.41], "at_300_k_w_per_m_k": 0.78, "at_high_temperature_w_per_m_k": 0.86}, "thermodynamics": {"method": "Our harmonic sums over the same r²SCAN+rVV10 modes of our DFT code, at constant volume.", "known_error": "They weren't checked against measurements. They leave out anharmonicity, expansion, the glass transition and the configurational entropy.", "heat_capacity_j_per_g_k": {"100 K": 0.184, "150 K": 0.262, "200 K": 0.316, "250 K": 0.354, "300 K": 0.379, "400 K": 0.411, "500 K": 0.428, "600 K": 0.438}, "vibrational_entropy_at_300_k_j_per_k_and_mole_of_atoms": 24.1, "zero_point_energy_mev_per_atom": 56.1}, "vibrations": {"method": "Our sums over the same harmonic r²SCAN+rVV10 modes and Allen–Feldman diffusivities of our DFT code, with the cells pooled. A participation ratio is 1 where all atoms share a mode's energy equally.", "known_error": "They weren't checked against measurements. In four cells of various glasses, VASP's wavenumbers agreed within about 5 cm⁻¹ (root mean square). So small a cell describes the lowest band poorly, and overstates a localised mode's participation ratio.", "columns": ["per cent of the modes", "their mean diffusivity in mm²/s", "per cent of the conductivity at 300 K", "their mean participation ratio at Γ", "per cent of the infrared intensity at Γ, by the Born charges of every cell"], "by_wavenumber_per_cm": {"0 to 50": [2.9, 0.717, 7.3, 0.2, 0.4], "50 to 100": [10.6, 0.484, 18.1, 0.25, 1.7], "100 to 150": [12.0, 0.391, 16.2, 0.3, 4.3], "150 to 200": [10.7, 0.306, 11.0, 0.4, 9.9], "200 to 250": [9.8, 0.247, 7.8, 0.41, 12.3], "250 to 300": [9.6, 0.278, 8.2, 0.36, 13.5], "300 to 350": [9.3, 0.304, 8.3, 0.35, 13.8], "350 to 400": [8.2, 0.306, 6.9, 0.35, 9.9], "400 to 450": [6.0, 0.29, 4.5, 0.33, 5.7], "450 to 500": [4.8, 0.347, 3.9, 0.3, 4.9], "500 to 550": [4.3, 0.343, 3.2, 0.27, 4.6], "550 to 600": [2.7, 0.298, 1.6, 0.21, 5.0], "600 to 650": [2.1, 0.324, 1.2, 0.18, 5.0], "650 to 700": [2.3, 0.239, 0.9, 0.15, 3.7], "700 to 750": [2.2, 0.214, 0.7, 0.13, 3.0], "750 to 800": [2.0, 0.111, 0.3, 0.08, 1.9], "800 to 850": [0.4, 0.042, 0.0, 0.04, 0.6]}}, "dielectric_response": {"method": "Perturbation theory in r²SCAN+rVV10 by our DFT code, on a shifted 2×2×2 mesh, with the ions' part from the harmonic modes at Γ. One soft mode can dominate that part in a cell, so these are medians over every cell.", "known_error": "These weren't themselves checked against measurements. In 356 oxide cells both constants were a median 2% above those of a method in VASP, whose static constant erred by about 25% against measured oxides. That one was 1.6 to 1.8 times too high for five of nine films with much La or Zr, and only 0.4 to 0.6 of the four highest measured constants, those of Nb₂O₅, SrTa₂O₆, LaLuO₃ and a bismuth borate.", "electronic_dielectric_constant": 4.4, "static_dielectric_constant": 25.6, "mean_born_charges_e": {"La": 4.16, "O": -2.56, "Ti": 4.26}}, "notes_on_the_results": {"remarks": ["1 of the 6 melts showed Bragg peaks at first, and ended amorphous only when cooled again, faster."]}, "run_times": ["r²SCAN+rVV10 relaxation, perturbation theory with a field and Allen–Feldman sums in our DFT code, 6 runs (97 to 100 atoms): 589 to 757 s each on 16 vCPUs (AMD EPYC)."]}